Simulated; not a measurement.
{"formula": "PtP2Br8", "space_group": "C2/m", "property": "refractive index and optical absorption", "method": {"name": "r²SCAN+rVV10 by independent particles, moved to HSE06's gap, without excitons, local fields, phonons or spin–orbit coupling", "program": "dft", "known_error": "In our tests on three crystals of molecules or rare-gas atoms the refractive index was 6 to 9% too high, partly because their relaxed cells are denser than the measured ones."}, "notes": ["If p, d or f levels of Pt form a band edge, spin–orbit coupling mixes them, which can brighten a weak or forbidden transition, though not one that parity forbids, and can shrink the spread between polarisations.", "The onsets rest on HSE06's gap, which is too narrow in such crystals, and leave out excitons, which lower a real edge and so take back much of that error, or reverse it. In our two tests, that gap lay 0.3 and 0.4 eV above the measured edge of absorption."], "caution": "Some of these results are doubtful; see the notes after them.", "values": {"refractive_index_at_long_wavelengths": 2.04, "electronic_permittivity": 4.16, "refractive_index_at_589_nm": 2.15, "refractive_index_at_589_nm_by_polarisation": {"along b": 2.02, "perpendicular to the ab plane": 2.12, "along a": 2.31}, "birefringence_at_long_wavelengths": 0.21, "birefringence_at_589_nm": 0.293, "abbe_number": null, "onset_of_direct_absorption_at_1_per_μm_eV": 2.65, "onset_above_band_gap_eV": 0.31, "onset_of_direct_absorption_at_10_per_μm_eV": 3.71, "direct_absorption_at_589_nm_per_μm": 0, "efficiency_of_an_ideal_solar_cell_0.5_μm_thick_by_direct_absorption_percent": 9.0}, "structure": {"cell": {"a": 15.095, "b": 7.431, "c": 9.615, "beta": 138.6}, "sites": [["Pt", "2a", 0, 0, 0], ["P", "4i", 0.2284, 0, 0.2655], ["Br", "4i", 0.0068, 0, 0.7541], ["Br", "4i", 0.3426, 0, 0.5948], ["Br", "8j", 0.19, 0.2688, 0.7506]], "relaxed_in": "r²SCAN+rVV10", "starting_structure": "a guess, made by putting other elements into another crystal's structure, and relaxing or resizing it with learned potentials"}, "ground_state": {"method": "r²SCAN+rVV10", "program": "dft", "energy_above_hull_meV_per_atom": 0, "magnetic_order": "none"}, "notes_on_the_results": {"notes": ["Every transition is moved up by 0.89 eV, which makes the least direct gap 2.40 eV, as in HSE06. The band gap in HSE06 is 2.34 eV, and without phonons nothing is absorbed between the two.", "The transition across r²SCAN+rVV10's least direct gap, at Γ, is forbidden or nearly so: its Kane energy 2|p|²/m is under 0.01 eV. The first transition at that point whose mean Kane energy is 1 eV or more lies 1.27 eV higher.", "Some polarisation reaches 1 per μm at 2.61 eV, and at 3.35 eV all of them do, a spread of 0.74 eV. The first polarisation lies at 12° from a and the last at 27° from c, 80° apart.", "Up to 9 eV, the mean ε₂, smoothed by 0.1 eV, has 6 peaks, of which the lowest in energy and the most prominent are 1.1 at 3.0 eV, 3.1 at 3.9 eV, 3.8 at 6.7 eV and 3.8 at 8.4 eV.", "The mean index rises by 0.1392 from 656 to 486 nm, for an Abbe number of 8.3, which doesn't count, since the crystal absorbs at or near those wavelengths.", "The mean indices, the absorption, its onsets and the efficiency are from n and k averaged over the three principal polarisations, whose permittivities are the eigenvalues of the complex tensor. The electronic permittivity is the mean of those eigenvalues in the static limit, and so needn't be the mean index squared.", "Sunlight (AM1.5G) offers 8.4 mA/cm² above the band gap of 2.34 eV, of which a film 500 nm thick on a mirror, with no reflection at its front, absorbs 4.8 by direct transitions. With only the radiative loss of a perfect absorber with that gap, a film's efficiency would be 9.0%.", "Spin–orbit coupling, which is left out, narrows the least direct gap by 0.13 eV, and may move the onsets by as much.", "The remaining notes are on the crystal's structure and ground state.", "The crystal's relaxation moved far from the starting structure.", "In our tests on crystals of molecules, so narrow a gap in r²SCAN+rVV10 was typically 25 to 40% narrower than HSE06's."]}, "run_times": {"this_property": ["HSE06 single point with band energies (11 atoms, 45 k-points, bands at 7 k-points): 27 s on 16 vCPUs (Intel Xeon).", "r²SCAN+rVV10 single point with independent-particle optics (11 atoms, 48 k-points, 109 bands, k·p interpolation between the k-points): 78 s on 4 vCPUs (Intel Xeon).", "r²SCAN+rVV10 single point with independent-particle optics (11 atoms, 48 k-points, 1 k-point for the optics, 27 empty bands): 47 s on 4 vCPUs (Intel Xeon).", "Together these used 16 vCPU-minutes."]}}